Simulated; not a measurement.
{"formula": "CuSeO4", "space_group": "C222_1", "property": "magnetic ground state among collinear orders", "method": {"name": "r²SCAN+U (U = 3 eV on Cu)", "program": "dft", "known_error": "It can choose the wrong order, or give one to a crystal that really has none, and on three antiferromagnets of divalent Cu in our tests, r²SCAN with a U made the strongest coupling 1.3 to 1.9 times the measured one. Its competing phases and elements may have used any of our builds. Put on one zero, their energies agreed within 0.13 meV per atom in nine of ten, but about one magnetic run in fifty ended in another state."}, "notes": ["The moments are spins alone, and a site's is that within a sphere whose radius is about 0.4 of its atom's shortest bond.", "A label such as O1 counts that element's sites, in the structure's order.", "In our tests on ten oxides and oxychlorides of divalent Cu, the gap in r²SCAN with a U missed measured ones by 0.4 eV on average, and was from 1.0 too narrow to 0.4 too wide."], "caution": "Some of these results are doubtful; see the notes after them.", "structure": {"cell": {"a": 5.353, "b": 8.155, "c": 7.693}, "sites": [["Cu", "4b", 0, 0.205, 0.25], ["Se", "4a", 0.3938, 0, 0], ["O", "8c", 0.0718, 0.3403, 0.0469], ["O", "8c", 0.2212, 0.032, 0.1734]], "relaxed_in": "r²SCAN+U (U = 3 eV on Cu)", "starting_structure": "a calculated one from the Alexandria database"}, "values": {"magnetic_order": "ferromagnetic", "kind_of_order_is_decided_in_this_method": false, "net_moment_μB_per_formula_unit": 1.0, "magnetisation_T": 0.14, "site_moments_μB": {"Cu": 0.74, "O1": 0.06, "O2": 0.05}, "list_of_orders": [{"order": "parallel spins", "energy_meV_per_magnetic_atom": 0}, {"order": "spins opposed in half of the Cu–Cu pairs at 4.74 Å, none at 4.88 Å and half at 5.10 Å", "energy_meV_per_magnetic_atom": 0.1}, {"order": "spins opposed in all of the Cu–Cu pairs at 4.74 Å, none at 4.88 Å and all at 5.10 Å", "energy_meV_per_magnetic_atom": 0.2}, {"order": "spins opposed in half of the Cu–Cu pairs at 4.74 Å, half at 4.88 Å and all at 5.10 Å", "energy_meV_per_magnetic_atom": 0.3}]}, "measured": ["Measured on CuSeO4 (Pnma): ordered moment 0.9 μB (for Cu, 7.2 K).", "Measured on CuO4Se (Pnma): ordered moment 0.9 μB (for Cu, give or take 0.1, at 7.2 K, by neutron diffraction, on a powder)."], "ground_state": {"method": "r²SCAN+U", "program": "dft", "energy_above_hull_meV_per_atom": 56}, "notes_on_the_results": {"notes": ["By their coarse meshes of k-points, the list's energies can be several meV off.", "The lowest orders that were compared lie within 1 meV per magnetic atom of each other, so in this method the crystal would order only below about 10 K, if at all, unless other pairs of spins couple more strongly.", "The crystal lies 56 meV per atom above another structure of this formula, one from the Materials Project in space group Pnma.", "The magnetic order is undecided, since the lowest states are too close to rank with confidence. One of them has opposed spins and no net moment, and the values are for another.", "This is the lowest state found from ten collinear starts. The list's distances and energies, per Cu, are from rougher runs with fewer k-points, on the structure relaxed from parallel spins. The gap depends on the order: in r²SCAN+U and on the same k-points, another state, with opposed spins and no net moment, has a gap that is 0.16 eV wider. The list leaves out further states, from +0.7 up.", "The electrons with a U may settle in several states, and this is the lowest that a search found in this cell."]}}